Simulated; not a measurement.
{"formula": "BaMgAuZn2", "space_group": "Imm2", "property": "Bader charges", "method": {"name": "r²SCAN, with Bader's analysis of the density", "program": "our DFT code", "known_error": "In our tests on over 100 crystals, our DFT code's and VASP's mean charges of an element differed by 0.01 e in the median, and by about 0.3 e at most, in perchlorates, where our DFT code's match a calculation with all the electrons."}, "notes": ["Sites are numbered by element in the order of the structure's list, and are given only where an element's atoms differ by 0.05 e or more.", "A Bader charge is not an oxidation state: in a salt it's usually smaller, and in an alloy it also counts how the atoms share the space.", "Our own script averages the atoms' charges, and gives any maximum of the density on a bond between two like atoms of a non-metal or metalloid to those atoms.", "Electrons between the atoms, as in an electride, count as an atom's unless the density has a maximum there.", "The values leave out spin–orbit coupling."], "values": {"mean_charges_e": {"Ba": 1.23, "Mg": 1.39, "Au": -1.52, "Zn": -0.55}, "charges_of_unlike_sites_e": {"Zn1": -0.85, "Zn2": -0.25}, "mean_basin_volumes_Å3": {"Ba": 27.1, "Mg": 8.5, "Au": 33.8, "Zn": 24.4}}, "structure": {"cell": {"a": 4.319, "b": 4.537, "c": 12.071}, "sites": [["Ba", "2a", 0, 0, 0], ["Mg", "2b", 0, 0.5, 0.2474], ["Au", "2a", 0, 0, 0.6113], ["Zn", "2a", 0, 0, 0.3791], ["Zn", "2b", 0, 0.5, 0.7505]], "relaxed_in": "r²SCAN", "starting_structure": "a calculated one from the Alexandria database"}, "ground_state": {"method": "r²SCAN", "program": "our DFT code", "energy_above_hull_meV_per_atom": 75, "magnetic_order": "none"}, "run_times": {"this_property": ["Our DFT code, r²SCAN single point with Bader charges (5 atoms, 864 k-points): 33 s on 4 vCPUs (AMD EPYC)."]}}